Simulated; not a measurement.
{"formula": "AgTcO4F", "space_group": "P-1", "property": "effective masses", "method": {"name": "r²SCAN+rVV10 without spin–orbit coupling or phonons, as the bare bands' conductivity masses, averaged over each edge's carriers at 300 K", "program": "The DFT code and BoltzTraP2 26.3.1"}, "notes": ["A carrier's mass is the harmonic mean over directions.", "The distance to the next band is the least at one k-point, among the states within 0.1 eV of the edge.", "The moments are held in their order, which a real crystal may have lost at 300 K. Another order, even of nearly the same energy, can halve or double a heavy mass.", "The remaining notes are on the crystal's structure and ground state.", "Without a U, the gap in r²SCAN+rVV10 of a compound with moments on an open d shell can be several times too narrow.", "r²SCAN+rVV10 can choose the wrong magnetic order, or give one to a crystal that really has none."], "caution": "Some of these results are doubtful; see the notes after them.", "values": {"electron_mass_mₑ": 9.0, "electron_masses_by_direction_mₑ": {"at 13° from the normal to the ab plane": 5.5, "at 14° from b": 8.8, "at 11° from a": 28}, "electron_density_of_states_mass_mₑ": 8.5, "effective_density_of_conduction_states_at_300_K_per_cm3": 6.2e+20, "distance_to_the_next_conduction_band_of_its_spin_eV": 0.02, "hole_mass_mₑ": 5.7, "hole_masses_by_direction_mₑ": {"at 16° from the normal to the ac plane": 4.5, "at 6° from [101]": 5.0, "at 19° from [10−1]": 9.8}, "hole_density_of_states_mass_mₑ": 5.5, "effective_density_of_valence_states_at_300_K_per_cm3": 3.3e+20, "distance_to_the_next_valence_band_of_its_spin_eV": 0.05}, "structure": {"cell": {"a": 5.218, "b": 5.578, "c": 6.849, "alpha": 75.26, "beta": 78.33, "gamma": 77.82}, "sites": [["Ag", "2i", 0.2338, 0.1202, 0.3274], ["Tc", "2i", 0.2893, 0.3721, 0.782], ["O", "2i", 0.0131, 0.4857, 0.3012], ["O", "2i", 0.2413, 0.1496, 0.0079], ["O", "2i", 0.3831, 0.6089, 0.8469], ["O", "2i", 0.4334, 0.7378, 0.3848], ["F", "2i", 0.1637, 0.0681, 0.6465]], "relaxed_in": "r²SCAN+rVV10", "starting_structure": "a calculated one from the Alexandria database"}, "ground_state": {"method": "r²SCAN+rVV10", "program": "dft", "energy_above_hull_meV_per_atom": 94, "magnetic_order": "antiferromagnetic"}, "notes_on_the_results": {"notes": ["The gap of these bands, 0.61 eV, is well under HSE06's, 1.90, so their edges may be other states than the real ones, or have other shapes.", "The magnetic cell is twice as large as the crystal's primitive cell. That folds the bands, so the next band can be the same one, brought from another wavevector.", "The remaining notes are on the crystal's structure and ground state.", "The crystal's relaxation began in space group C2/m with 14 atoms in the primitive cell, and didn't keep that symmetry."], "on_the_method": {"known_error": "We have no test on magnets or on bands as narrow as its electrons' and holes', whose masses depend strongly on the functional, and whose real carriers often hop as small polarons."}}, "run_times": {"this_property": ["r²SCAN+rVV10 single point with band energies, 6 runs (28 atoms, 128 k-points, spin-polarised): from 66 s (bands at 92 k-points) to 4.0 min (bands at 320 k-points) on 16 vCPUs (Intel Xeon), summing to 14 min.", "BoltzTraP2, band interpolation and Boltzmann transport (28 atoms, 10 bands, 402 irreducible k-points): 23 s on 4 vCPUs (AMD EPYC).", "Together these used 3.8 vCPU-hours."]}}